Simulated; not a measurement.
{"material": "amorphous Ta₂O₅", "defect": "Na in place of Ta", "method": "These results are calculated by density functional theory, in the hybrid HSE06 unless a key names another functional. The film is modelled by 6 periodic cells, with no surface, which were chosen from 8 for a low energy and a wide gap. First the learned potential PET-MAD-S 1.6 quenched them from the melt at about 70 K/ps, with springs to keep hot anions from pairing. r²SCAN then aged each by keeping whichever of over 100 local disturbances lowered it, and r²SCAN+rVV10 relaxed it to zero stress. Plain r²SCAN then relaxed its atoms once more. Each site is a random Ta atom of a cell. The film only relaxes about the defect, and isn't melted or annealed with it, so an impurity that was there during growth may be bonded otherwise. Our plane-wave PAW DFT code relaxed each charge at fixed volume and spin, first in r²SCAN (500 eV) from distorted starts and from the neighbouring charges' structures, and then in HSE06 (450 eV) from the best of those, at Γ. Spin–orbit coupling and zero-point motion are left out. Charged cells have Kumagai and Oba's correction, and vertical levels that of Gake et al., both in our own code, with the film's dielectric constants from perturbation theory in r²SCAN, at Γ in one to three of its cells.", "known_error": "In our tests, mostly on vacancies, H and main-group guests in oxides and nitrides, a site's thermodynamic level in HSE06 moved by 0.05 eV in VASP at the same structures (root mean square), by 0.2 in a cell four times as large, and by 0.2 with 60% more starts, which moved a mean of six sites by 0.1. Most hardly moved, and a few by 1 eV or more. Those starts moved HSE06's vertical levels by 0.4 eV, and formation energies in both HSE06 and r²SCAN by 0.2, apart from two sites in Si₃N₄. Where we compared them, HSE06's gaps of such cells lay from about 1.5 eV under measured ones (SiO₂ and AlN) to about 1 over (Nb₂O₅), so whether a level near an edge is in a real film's gap isn't settled.", "check_against_measurements": "In HSE06, eleven vertical levels in amorphous oxides were 0.9 eV from measured absorption, photoemission and detrapping energies (root mean square), which misses our bar of 0.6, though an absorption also has the attraction that these leave out. The error in a change was 1.2 eV, against 2.1 for predicting none. HSE06's thermodynamic levels in two silicate glasses failed against redox potentials in melts: under 80% of pairs were in order, and changes were worse than predicting none. A melt compensates each charge and these cells don't, and the errors follow the defect's charge, by about 1 eV for each unit.", "definitions": "A level is the Fermi level at which two relaxed charges are equal in energy, whatever barrier lies between them. A vertical level keeps the atoms of its first charge, and has no attraction between electron and hole. Each method's edges are its own highest filled and lowest empty levels of the same cell with nothing added. They can be tail states, and they and the film's own traps can lie on the miscoordinated atoms that a fast quench leaves. U is the level at which a charge gains an electron less that at which it loses one. It is given only at sites where every carrier is on or beside the defect, and the spin on the Na changes in both steps with no bond between anions made or broken, so its mean needn't be the difference of the mean levels. A carrier counts as spread if under about half of it lies in a sphere of 15 atoms' volume. So small a cell can't hold a shallow, hydrogen-like state. A state with no unpaired electron is spin-restricted. Each method has its own state of each charge, which is the lowest that it found, except that one with a spread carrier has to be 0.7 eV lower to count, and one with a carrier trapped elsewhere 0.5 eV. Charges that weren't tried can be lower, as the film itself can trap further carriers. A bond is any contact within 0.45 Å of the covalent radii's sum that no third atom bridges at over 80°. Formation energies have the Fermi level at the method's own valence edge, and exchange atoms with bcc Na and bcc Ta. They leave out what the glass itself gained, where undoing the defect shows a gain. If the Na held all the change, its formal valence would be the charge plus 5. An atom's spin or share is that in its Voronoi cell.", "charges_tried": ["−2", "−3", "−4"], "site": "1 of 6", "place_angstrom": [0.32, 0.05, 0.55], "bonds_of_the_Ta_that_was_there_in_r2scan": "O at 1.88, O at 1.90, O at 1.99, O at 2.05, O at 2.15, O at 2.15, O at 2.46 Å", "the_host_cells_atoms_by_number_of_bonds_in_r2scan": {"O": {"2": 53, "3": 22}, "Ta": {"5": 9, "6": 20, "7": 1}}, "structure_before_relaxing_made_from_the_r2scan_host": {"lattice_angstrom": [[11.413, -0.349, -0.217], [-0.349, 11.32, 0.13], [-0.217, 0.13, 11.125]], "positions_angstrom": {"O1": [8.39, 8.03, 9.64], "O2": [5.21, 3.06, 1.51], "O3": [7.69, 10.3, 8.72], "O4": [4.25, 1.83, 8.13], "O5": [6.27, 1.08, 4.28], "O6": [5.85, 6.81, 9.1], "O7": [4.13, 5.44, 6.31], "O8": [10.69, 1.02, 4.06], "O9": [8.63, 0.53, 6.04], "O10": [5.92, 9.08, 10.5], "O11": [3.2, 9.25, 10.87], "O12": [-0.06, 3.34, 7.17], "O13": [9.57, 10.36, 0.02], "O14": [6.86, 10.73, 1.04], "O15": [0.57, 10.47, 2.25], "O16": [1.5, 1.7, 1.94], "O17": [8.65, 8.27, 1.44], "O18": [6.28, 3.87, 9.94], "O19": [6.14, 5.51, 0.68], "O20": [3.11, 7.39, 8.04], "O21": [9.28, 5.94, 2.8], "O22": [1.87, -0.03, 10.65], "O23": [9.98, 3.54, 9.46], "O24": [7.25, 4.32, 3.04], "O25": [9.88, 3.52, 2.8], "O26": [8.43, 2.85, 4.96], "O27": [3.79, 1.83, 3.54], "O28": [4.26, 0.06, 5.82], "O29": [0.79, 9.4, 8.11], "O30": [2.76, 4.32, 2.14], "O31": [4.85, 0.27, 10.2], "O32": [7.99, 2.65, 7.74], "O33": [5.07, 8.6, 1.82], "O34": [8.62, 4.3, 0.26], "O35": [10.56, 4.83, 5.13], "O36": [10.38, 7.06, 7.51], "O37": [-0.1, 9.56, 10.89], "O38": [4.64, -0.11, 1.82], "O39": [7.36, 7.9, 7.12], "O40": [9.51, 7.58, 5.26], "O41": [2.03, 5.76, 4.74], "O42": [10.84, 8.05, 3.03], "O43": [1.51, 5.67, 7.2], "O44": [3.31, 2.27, -0.01], "O45": [3.38, 6.04, 10.67], "O46": [-0.06, 10.22, 5.11], "O47": [5.37, 9.81, 4.08], "O48": [7.79, 2.05, 1.37], "O49": [1.08, 4.5, 9.56], "O50": [0.58, 5.94, 2.25], "O51": [5.66, 3.14, 6.14], "O52": [4.26, 6.37, 3.05], "O53": [8.23, 5.36, 8.29], "O54": [10.3, 0.76, 1.53], "O55": [6.51, 0.71, 7.27], "O56": [1.75, 1.97, 8.68], "O57": [1.31, 8.18, 5.63], "O58": [0.87, 3.44, 4.14], "O59": [4.16, 7.89, 5.22], "O60": [0.0, 1.75, 10.65], "O61": [-0.08, 3.71, 1.16], "O62": [7.08, 7.5, 3.71], "O63": [2.76, 10.75, 8.67], "O64": [1.24, 7.51, 9.92], "O65": [10.34, 6.47, 0.13], "O66": [8.16, 1.45, 9.95], "O67": [2.15, 7.98, 2.87], "O68": [8.76, 9.84, 3.85], "O69": [7.89, 5.47, 5.55], "O70": [9.85, 9.88, 6.76], "O71": [5.2, 9.53, 7.87], "O72": [10.32, 0.97, 8.2], "O73": [2.59, 10.44, 4.03], "O74": [3.85, 4.58, 8.75], "O75": [2.52, 3.27, 6.22], "Ta76": [1.1, 9.34, 3.69], "Ta77": [3.37, 2.61, 1.91], "Ta78": [4.61, 0.02, 3.74], "Ta79": [1.64, 9.44, 9.86], "Ta80": [-0.04, 2.52, 2.77], "Ta81": [3.16, 1.22, 9.7], "Ta82": [8.88, 4.51, 4.22], "Ta83": [5.29, 7.96, 3.55], "Ta84": [5.01, 10.03, 0.52], "Ta85": [5.13, 5.49, 10.12], "Ta86": [-0.27, 8.85, 6.7], "Ta87": [9.63, 10.88, 5.09], "Ta88": [9.72, 8.22, -0.1], "Ta89": [4.08, 3.7, 7.03], "Ta90": [6.92, 3.82, 1.33], "Ta91": [2.92, 6.97, 6.23], "Ta92": [0.11, 2.85, 9.08], "Ta93": [0.8, 4.33, 5.88], "Ta94": [10.36, 4.92, 1.32], "Ta95": [4.39, 11.24, 7.65], "Ta96": [8.16, 3.8, 9.28], "Ta97": [2.38, 6.06, 2.94], "Ta98": [8.63, 6.63, 6.84], "Ta99": [8.56, 0.57, 0.56], "Ta100": [8.53, 0.69, 8.09], "Ta101": [6.61, 8.67, 8.83], "Ta102": [9.0, 7.9, 3.32], "Ta103": [2.12, 6.02, 9.21], "Ta104": [7.01, 1.89, 5.72], "Na105": [0.32, 0.05, 0.55]}}, "gap_in_hse06_ev": 4.85, "gap_in_r2scan_ev": 3.75, "levels": [{"charges": "−2/−3", "above_valence_edge_in_hse06_ev": 3.1, "below_conduction_edge_in_hse06_ev": 1.76, "above_valence_edge_in_r2scan_ev": 2.13, "notes_on_hse06": ["Here the spin changes on the atoms beside the Na, and hardly on the Na itself."]}, {"charges": "−3/−4", "above_valence_edge_in_hse06_ev": 1.83, "below_conduction_edge_in_hse06_ev": 3.02, "above_valence_edge_in_r2scan_ev": 1.11, "notes_on_hse06": ["Here the spin changes on the atoms beside the Na, and hardly on the Na itself."]}, {"charges": "−2/−4", "above_valence_edge_in_hse06_ev": 2.46, "below_conduction_edge_in_hse06_ev": 2.39, "above_valence_edge_in_r2scan_ev": 1.62}], "vertical_levels": [{"from_charge": "−3", "to_charge": "−4", "above_valence_edge_in_hse06_ev": 3.84, "below_conduction_edge_in_hse06_ev": 1.01}], "states_in_hse06": [{"charge": "−2", "unpaired_electrons": 0, "carriers": "on or beside the defect", "lowest_of_the_charges_tried_at_fermi_levels": "below 2.46 eV", "formation_energy_in_r2scan_ev": 11.21, "correction_included_in_hse06_ev": 0.63, "bonds_of_the_added_Na": "O at 2.15, O at 2.16, O at 2.30, O at 2.35, O at 2.47, O at 2.56, O at 2.58 Å", "new_bonds_between_anions": ["O60–O61 at 1.40 Å"], "unpaired_electrons_tried_in_either_method": [0, 2], "starts": {"HSE06": 2, "r²SCAN": 25}, "largest_force_ev_per_angstrom": 0.031, "relaxed_positions_of_atoms_that_moved_over_0.15_angstrom": {"O2": [5.14, 3.18, 1.57], "O5": [6.32, 0.96, 4.4], "O8": [10.8, 0.92, 4.22], "O9": [8.73, 0.58, 6.16], "O12": [-0.09, 3.48, 7.23], "O13": [9.24, 10.43, -0.12], "O14": [6.75, 10.79, 1.17], "O15": [0.47, 10.34, 2.24], "O16": [1.49, 1.8, 2.2], "O17": [8.81, 8.44, 1.56], "O23": [9.96, 3.82, 9.39], "O25": [10.0, 3.58, 2.72], "O37": [-0.17, 9.43, 10.66], "O42": [10.85, 7.85, 3.25], "O44": [3.33, 2.17, 0.11], "O48": [7.64, 2.12, 1.24], "O49": [1.1, 4.67, 9.55], "O50": [0.62, 5.71, 1.97], "O53": [8.05, 5.33, 8.26], "O54": [9.95, 0.83, 1.78], "O56": [1.67, 2.08, 8.87], "O57": [1.32, 8.06, 5.75], "O58": [0.76, 3.4, 4.25], "O60": [0.02, 2.7, 11.08], "O61": [-0.27, 3.36, 1.0], "O65": [10.21, 6.63, 0.26], "O67": [2.04, 7.92, 2.75], "O72": [10.38, 1.07, 8.53], "Ta76": [1.02, 9.36, 3.56], "Ta80": [-0.15, 2.37, 2.89], "Ta88": [9.7, 8.55, -0.15], "Ta92": [0.09, 3.07, 9.12], "Ta94": [10.25, 5.07, 1.22], "Na105": [0.29, 0.33, 0.48]}}, {"charge": "−3", "unpaired_electrons": 1, "carriers": "on or beside the defect", "formation_energy_in_r2scan_ev": 13.34, "correction_included_in_hse06_ev": 1.12, "bonds_of_the_added_Na": "O at 2.10, O at 2.14, O at 2.18, O at 2.28, O at 2.40, O at 2.41 Å", "atoms_with_most_spin": [{"atom": "O60", "spin": 0.85, "from_the_added_atom_angstrom": 2.1, "bonds": "Ta at 1.94, Na at 2.14 Å"}], "other_minima": [{"uncorrected_energy_over_this_in_hse06_ev": 0.16, "unpaired_electrons": 1}], "unpaired_electrons_tried_in_either_method": [1], "starts": {"HSE06": 4, "r²SCAN": 11}, "largest_force_ev_per_angstrom": 0.013, "relaxed_positions_of_atoms_that_moved_over_0.15_angstrom": {"O2": [5.14, 3.24, 1.46], "O13": [9.18, 10.3, -0.05], "O14": [6.72, 10.77, 1.15], "O16": [1.54, 1.86, 2.16], "O37": [-0.19, 9.37, 10.69], "O42": [10.86, 7.96, 3.21], "O48": [7.61, 2.06, 1.26], "O54": [10.03, 0.93, 1.58], "O57": [1.33, 8.1, 5.76], "O60": [0.33, 2.18, 10.74], "O65": [10.22, 6.52, 0.22], "Ta88": [9.68, 8.36, -0.15], "Ta92": [0.12, 2.96, 8.98], "Na105": [0.22, 0.1, 0.46]}}, {"charge": "−4", "unpaired_electrons": 0, "lowest_of_the_charges_tried_at_fermi_levels": "above 2.46 eV", "formation_energy_in_r2scan_ev": 14.46, "correction_included_in_hse06_ev": 1.67, "bonds_of_the_added_Na": "O at 2.07, O at 2.07, O at 2.18, O at 2.29, O at 2.42, O at 2.47, O at 2.73 Å", "other_minima": [{"uncorrected_energy_over_this_in_hse06_ev": 0.3, "unpaired_electrons": 0}], "unpaired_electrons_tried_in_either_method": [0], "starts": {"HSE06": 3, "r²SCAN": 10}, "largest_force_ev_per_angstrom": 0.02, "relaxed_positions_of_atoms_that_moved_over_0.15_angstrom": {"O2": [5.12, 3.29, 1.42], "O13": [9.21, 10.31, -0.03], "O14": [6.72, 10.8, 1.11], "O15": [0.7, 10.39, 2.27], "O16": [1.53, 1.87, 2.13], "O19": [6.27, 5.61, 0.61], "O22": [1.86, -0.09, 10.48], "O23": [10.01, 3.7, 9.29], "O27": [3.92, 1.86, 3.46], "O37": [-0.18, 9.35, 10.72], "O42": [10.85, 8.01, 3.19], "O48": [7.59, 2.07, 1.22], "O54": [9.99, 0.94, 1.65], "O57": [1.31, 8.07, 5.77], "O58": [0.72, 3.48, 4.15], "O60": [0.06, 2.06, 10.71], "O65": [10.22, 6.54, 0.23], "O73": [2.63, 10.44, 4.19], "Ta88": [9.68, 8.37, -0.14]}}]}